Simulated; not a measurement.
{"formula": "PbO", "space_group": "P4/nmm", "property": "point defect", "of": {"defect": "Tl on Pb's site"}, "method": {"name": "DD-RSH-CAM supercell at one k-point, with the atoms relaxed from where r²SCAN+rVV10 left them after a search in PBEsol, and corrected for its size, with r²SCAN+rVV10's changes of energy in a larger supercell of 100 atoms", "program": "VASP 6.6.1, with our DFT code for the band gap and the permittivities, and pydefect 0.10.1 for the correction", "known_error": "Four deep acceptors' levels were 0.4 to 1.2 eV deeper than measured; those tests had no larger supercell and no relaxation in the hybrid."}, "notes": ["Charges from +1 to −1 were calculated, in a supercell of 48 atoms whose images lie 10.2 Å apart. There, at one mean-value k-point, away from Γ, VASP relaxed seven defect structures with PBEsol, and then, with r²SCAN+rVV10, the best at each charge that the defect held. A relaxation stops, often at its first step in the second functional, once it is predicted to gain under 4 meV more in the first or 8 meV in the second, and that gain is counted. One that runs out of steps may have up to 50 meV left. The size correction (after Kumagai and Oba) uses a static permittivity of 8.5 to 19.5 by axis.", "Spin–orbit coupling is left out, and could move a level in the 6p shell of Tl by half an eV or more, though hardly one in its 6s shell.", "Only the nearest neighbours are listed, so longer bonds may be left out.", "The remaining notes are on the crystal's structure and ground state.", "The gap in r²SCAN+rVV10 is typically 20 to 30% too narrow, by our tests."], "caution": "Some of these results are doubtful; see the notes after them.", "structure": {"origin_choice": 2, "cell": {"a": 3.979, "c": 5.012}, "sites": [["Pb", "2c", 0.25, 0.25, 0.2363], ["O", "2a", 0.75, 0.25, 0]], "relaxed_in": "r²SCAN+rVV10", "starting_structure": "a measured one from the Crystallography Open Database"}, "values": {"host_band_gap_eV": 2.37, "stable_charges": [1, 0, -1], "further_charges_may_be_stable": true, "transition_levels": [{"charges": "+1/0", "above_valence_band_eV": 0.43, "below_conduction_band_eV": 1.94}, {"charges": "0/-1", "above_valence_band_eV": 0.66, "below_conduction_band_eV": 1.71}], "capture_of_a_carrier": {"charge_before": 0, "captures": "electron", "zero_phonon_line_eV": 1.71, "relaxation_energy_eV": 0.66, "mean_phonon_energy_meV": 42, "huang_rhys_factor": 15.7, "classical_barrier_to_nonradiative_capture_eV": 0.41, "emission_peak_if_radiative_eV": 1.04, "emission_width_at_300_K_eV": 0.48}}, "ground_state": {"method": "r²SCAN+rVV10", "program": "our DFT code", "energy_above_hull_meV_per_atom": 0, "magnetic_order": "none"}, "notes_on_the_results": {"notes": ["VASP then relaxed the perfect cell and four of the defect's structures in DD-RSH-CAM, on the same lattice but without dispersion forces. The perfect cell's atoms moved by up to 0.04 Å, which gained 0.32 eV, and the defect's structures were given the same moves beforehand. The valence-band top is the perfect cell's highest level, moved by r²SCAN's step from its k-point to the true top. The gap of 2.37 eV is DD-RSH-CAM's by our DFT code on r²SCAN's structure, plus the 0.16 eV by which relaxing widened it at the cell's k-point. These values leave out spin–orbit coupling, which narrows the ground state's gap by 0.05 eV. DD-RSH-CAM's share of exact exchange falls from 100% at short range to 17% at long range, which is the inverse of the crystal's electronic permittivity, and is half way between at 0.4 Å.", "With r²SCAN+rVV10, VASP also relaxed the states that are stable or nearly so in a larger supercell, of 100 atoms whose images lie 12.9 Å apart, and corrected them likewise. That changed their energies by 0.00 eV at 0 and −0.01 eV at −1. DD-RSH-CAM wasn't run in that cell, and its energies at those charges are given the same changes.", "As the Fermi level rises through the gap, the defect's charge goes from +1 to 0, then −1. (+1/0) lies 0.43 eV above the valence-band top and 1.94 eV below the conduction-band bottom. (0/−1) lies 0.66 eV above the valence-band top and 1.71 eV below the conduction-band bottom.", "Counting from the valence-band top, the study from r²SCAN+rVV10's energies, in HSE06's gap of 1.9 eV, has (0/−1) at 0.48 eV. That puts (0/−1) 1.41 eV below HSE06's conduction-band bottom. That study's energy at a charge of 0 isn't plain r²SCAN's, whose self-interaction tends to spread a carrier. The trapped hole's energy is taken from its orbital, as calculated in the same structure without that carrier.", "At a charge of −1, it has 4 O at 2.50 Å, where Pb had 4 O at 2.30 Å. At a charge of 0, with one unpaired electron and 76% of the atoms' spin on one Tl and four O, it has 4 O at 2.30 Å, where Pb had 4 O at 2.30 Å. At a charge of +1, it has 4 O at 2.15 Å, where Pb had 4 O at 2.30 Å, and lies 0.4 Å off the site.", "The defect's own relaxation in DD-RSH-CAM gained 0.30 eV at +1, 0.06 eV at 0 and 0.01 eV at −1. With self-interaction taken out, the study in r²SCAN traps a hole 0.48 eV from the valence-band top, at a charge of 0. Methods can differ by half an eV or more on such a carrier, even on one structure.", "At a charge of 0 the defect can capture an electron from the conduction-band bottom, which frees 1.71 eV. The atoms then move, by 3.6 amu^½ Å in mass-weighted distance, and give 0.66 eV to phonons, so the emission peaks at 1.04 eV. Of that relaxation, 0.20 eV is the correction for the cell's size, mostly for the ions' polarisation beyond it. The motion and its forces are only those within the cell. By the forces that set off that motion, the phonons' mean energy is 42 meV, and so the Huang–Rhys factor is 16. That makes the band 0.40 eV wide at half its height in the cold, and 0.48 eV at 300 K. The two states' parabolas cross 0.41 eV up, which is the classical barrier to capture without light. Any error in DD-RSH-CAM's gap passes into these energies. Stiff modes rule the phonons' mean energy, so the Huang–Rhys factor is a lower bound. This hybrid's light wasn't checked against measurement.", "No starting structure put a second hole into the first one's distortion, so a state with two may lie lower than any here, which would deepen its level or add one.", "The charge 0 is stable by only 0.12 eV, which is within this method's error, so it may not be stable at all. In our tests on nine oxides of Zn, Cd or main-group metals, DD-RSH-CAM's gap was always wider than the measured one, by 0.7 eV on average. So this gap may be too wide, and levels may lie nearer one edge or both than is given."]}, "run_times": {"this_property": ["Our DFT code, r²SCAN DFPT permittivity and Born charges with their ground state (4 atoms, 192 k-points, further k-points of its own for the field's response): 17 s on 4 vCPUs (Intel Xeon Platinum 8259CL).", "Our DFT code, RPA@r²SCAN dielectric matrix at one q-point with its ground state (4 atoms, 4 k-points, 712 empty bands, 150 eV screening cutoff): 4 s on 4 vCPUs (AMD EPYC).", "Our DFT code, DD-RSH-CAM single point (4 atoms, 216 k-points): 20 s on 16 vCPUs (AMD EPYC).", "Our DFT code, DD-RSH-CAM's screened stand-in single point with band energies (4 atoms, 216 k-points, bands at 1 k-point): 31 s on 16 vCPUs (AMD EPYC).", "Our DFT code, r²SCAN single point, 2 runs (4 atoms): 4 s (108 k-points) and 4 s (490 k-points) on 4 vCPUs (Intel Xeon).", "Our DFT code, r²SCAN single point with band energies, 3 runs (4 atoms): from 3 s (108 k-points, bands at 89 k-points) to 5 s (216 k-points, bands at 4 k-points) on 4 vCPUs, summing to 12 s.", "Our DFT code, HSE06 single point with band energies (4 atoms, 108 k-points, bands at 1 k-point): 11 s on 16 vCPUs (AMD EPYC).", "Our DFT code, r²SCAN DFPT Γ-point phonons, permittivity and Born charges with their ground state (4 atoms, 192 k-points, further k-points of its own for the field's response): 22 s on 4 vCPUs (AMD EPYC).", "pydefect, finite-size charge corrections, 16 runs: 2 to 4 s each on 4 vCPUs (AMD EPYC), summing to 43 s.", "Its runs, timed or not, include those on the perfect crystal, and the semilocal search for the defect's structures."]}}